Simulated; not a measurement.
{"formula": "IrF4", "space_group": "Fdd2", "property": "band gap and magnetic moments under pressure", "method": {"name": "r²SCAN, from cells of slightly less and more volume with the shape and atoms relaxed, at 0 K", "program": "The DFT code (and the DFT code for the ground state's spin–orbit coupling)", "known_error": "In our tests of r²SCAN on nine mostly stiff crystals without moments, the gap's dE/d ln V was on average 1.0 eV from the measured one and its dE/dP 7 meV per GPa, though a soft crystal's error per GPa can be many times that, and those tests say nothing of a magnet's slopes."}, "notes": ["The remaining notes are on the crystal's structure and ground state.", "The ground state's two gaps alone don't show whether spin–orbit coupling has inverted the bands.", "The magnetic orders were compared without spin–orbit coupling, which is strong on Ir, and can change which is lowest.", "r²SCAN can choose the wrong magnetic order, or give one to a crystal that really has none."], "caution": "Some of these results are doubtful; see the notes after them.", "values": {"gap_slope_with_pressure_meV_per_GPa": -12.9, "gap_slope_with_log_volume_eV": 0.44, "least_direct_gap_slope_with_log_volume_eV": -0.03, "log_moment_slope_with_log_volume": 0.03, "hydrostatic_bulk_modulus_GPa": 33.9}, "structure": {"cell": {"a": 9.235, "b": 9.684, "c": 5.727}, "sites": [["Ir", "8a", 0, 0, 0], ["F", "16b", 0.1246, 0.1688, 0.9963], ["F", "16b", 0.1232, 0.4196, 0.7175]], "relaxed_in": "r²SCAN", "starting_structure": "a calculated one from the Materials Project"}, "ground_state": {"method": "r²SCAN", "program": "The DFT code, and the DFT code for spin–orbit coupling, in r²SCAN's locally collinear form", "energy_above_hull_meV_per_atom": 0, "band_gap_eV": 0.36, "band_gap_with_spin_orbit_eV": 0.33, "magnetic_order": "ferromagnetic"}, "notes_on_the_results": {"notes": ["With 1% less and more volume (steps of 0.01 in ln V), and the shape and atoms relaxed, in the same magnetic order, the pressure changes by +0.35 and −0.33 GPa, which is a bulk modulus of 33.9 GPa. Each 1% of volume changes a by 0.13%, b by −0.02% and c by 0.89%.", "The r²SCAN gap changes by −5 meV when squeezed and by +4 meV when stretched, so dE/d ln V is 0.44 eV and dE/dP is −12.9 meV per GPa.", "The least direct gap changes by 0 meV when squeezed and by −1 meV when stretched, so its dE/d ln V is −0.03 eV and its dE/dP is 0.8 meV per GPa.", "The integral of the spin density's size, which is 0.21 μB per atom, changes by −0.03% when squeezed and by +0.03% when stretched, so d ln m/d ln V is 0.03. The net moment doesn't change.", "A slope of under 1 eV in the volume is within the method's error, so even its sign is unsure.", "Spin–orbit coupling may invert the bands, and these values, which leave it out, could then be far off.", "The remaining notes are on the crystal's structure and ground state.", "Without a U, the gap in r²SCAN of a compound with moments on an open d shell can be several times too narrow.", "The two runs' gaps are 0.33 eV with the coupling and 0.38 eV without it. The gap with the coupling is given as it stands, so its difference from the ground state's own gap includes the change of PAW data.", "With spin–orbit coupling, Ir's spin density can point many ways within each atom, and r²SCAN has no unique form for that. The run with it takes the locally collinear form, which follows the spin's direction at each point. The gap and Ir's spin can depend strongly on that choice, and on the code. The projected form, which is the DFT code's default and takes only the spin along one axis, tends to give narrower gaps, and the multicollinear form wider ones. None is known to be the most accurate."]}, "run_times": {"this_property": ["r²SCAN relaxation in a fixed cell, 6 runs (10 atoms, 7×7×7 k-mesh, spin-polarised): from 15 s (1 step) to 40 s (5 steps) on 16 vCPUs, summing to 2.4 min.", "r²SCAN single point with band energies, 3 runs (10 atoms, 7×7×7 k-mesh, bands at 68 k-points, spin-polarised): 16 s each on 16 vCPUs (AMD EPYC), summing to 48 s.", "Together these used 51 vCPU-minutes."]}}